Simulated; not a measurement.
{"formula": "ScMg4Pt5", "space_group": "P4/mmm", "property": "orbital make-up of the electronic states", "method": {"name": "r²SCAN, with Löwdin's projections of the states", "program": "our DFT code", "known_error": "In our tests on 61 crystals, our DFT code and VASP agreed within 0.05 eV on a centre and 1 point on a share nine times in ten, but another choice of orbitals often changes a share by 10 to 60% of itself, and typically moves a centre by 0.1 eV, or by 0.3 for an early metal's d and 0.7 for a metal's p."}, "notes": ["Our DFT code projects the states on free atoms' orbitals, made orthogonal by Löwdin's method, and our own script averages over energy, so counts and shares are approximate.", "A shell's centre is the mean energy of the middle 80% of its filled states, over all its element's atoms, and its marks are the means around their 10% and 90% points. Its count includes its share of the bonds, so a formally empty shell has one too.", "Energies are from the Fermi level, and states are counted down to −12 eV, or −17 for Sc 3d. A shell may have gaps between its marks, so its centre is a mean and needn't be a level. Weight in a distant band can pull a mark far out, and the centre too.", "Densities of states are of both spins, and are converged to about 5%, except beside narrow peaks and in dips. Those at the Fermi level are averaged over about 0.1 eV, so beside a steep edge they take in its tail.", "The d shell of Sc is wide enough to take in part of the neighbours' states, so its weight in the filled states and at the Fermi level can be too high.", "These states are calculated without spin–orbit coupling, which would split Pt 5d."], "caution": "Some of these results are doubtful; see the notes after them.", "values": {"filled_shells": {"Sc 3d": {"electrons_per_atom": 1.9, "centre_eV": -3.22, "lower_mark_eV": -5.3, "upper_mark_eV": -0.6}, "Pt 5d": {"electrons_per_atom": 9.3, "centre_eV": -3.44, "lower_mark_eV": -4.9, "upper_mark_eV": -1.9}}, "states_at_the_fermi_level_per_eV_per_atom": 0.27, "mean_states_per_eV_per_atom_in_ranges_from_the_fermi_level": {"−1.5 to 0 eV": 0.31, "−0.3 to 0 eV": 0.28, "0 to 0.3 eV": 0.28, "0 to 1.5 eV": 0.35}, "shares_at_the_fermi_level_percent": {"Pt 5d": 29, "Sc 3d": 13, "the rest": 58}, "states_at_the_fermi_level_per_eV_per_atom_of_its_element": {"Sc 3d": 0.35, "Pt 5d": 0.16}}, "structure": {"cell": {"a": 3.269, "c": 14.944}, "sites": [["Sc", "1a", 0, 0, 0], ["Mg", "2g", 0, 0, 0.2064], ["Mg", "2g", 0, 0, 0.4018], ["Pt", "1d", 0.5, 0.5, 0.5], ["Pt", "2h", 0.5, 0.5, 0.1031], ["Pt", "2h", 0.5, 0.5, 0.3021]], "relaxed_in": "r²SCAN", "starting_structure": "a calculated one from the Alexandria database"}, "ground_state": {"method": "r²SCAN", "program": "our DFT code", "energy_above_hull_meV_per_atom": 15, "magnetic_order": "none"}, "notes_on_the_results": {"notes": ["Within 1.5 eV of the Fermi level the density of states, per eV and atom and averaged over about 0.1 eV, is highest (0.47) at the upper end of that range. Within 1.5 eV of the Fermi level it is lowest (0.25) at −0.80 eV.", "The rest of the states lies in shells that aren't named, such as most elements' outer s, or in no orbital, as between the atoms. At the Fermi level it is so large that the named shells are a poor description. Most metals' empty p shells aren't projected on, so their neighbours' counts and shares take in part of that weight."]}, "run_times": {"this_property": ["Our DFT code, r²SCAN single point with density of states (10 atoms, 363 k-points, 2,000-point k-mesh for the density of states): 12 s on 16 vCPUs (AMD EPYC)."]}}